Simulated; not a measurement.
{"formula": "Sc6P5Se", "space_group": "C2/m", "property": "plasma frequency and Fermi velocity", "method": {"name": "r²SCAN", "program": "The DFT code and BoltzTraP2 26.3.1", "known_error": "In our tests on 28 metals, its plasma frequencies missed the measured ones by 13% in the median and were mostly too high, most of all in the magnets Fe and FeSn, at 1.7 and 2.6 times the measured."}, "notes": ["BoltzTraP2 interpolated the bands from 256 irreducible k-points. The sums over the Fermi surface are at 300 K, without spin–orbit coupling. The plasma frequency is Drude's, unscreened. All electrons are taken to have one mean free path λ, which isn't calculated. Correlations that make electrons heavier are left out."], "structure": {"cell": {"a": 6.541, "b": 11.323, "c": 6.541, "beta": 109.45}, "sites": [["Sc", "4i", 0.2416, 0, 0.7553], ["Sc", "8j", 0.2429, 0.1719, 0.2443], ["P", "2a", 0, 0, 0], ["P", "4g", 0, 0.336, 0], ["P", "4h", 0, 0.1671, 0.5], ["Se", "2d", 0, 0.5, 0.5]], "relaxed_in": "r²SCAN", "starting_structure": "a calculated one from the Alexandria database"}, "values": {"plasma_frequency_eV": 3.48, "rms_fermi_velocity_1e5_m_per_s": 7.13, "resistivity_times_mean_free_path_1e-16_ohm_m2": 29.4, "lowest_plasma_frequency_eV": 3.41, "highest_plasma_frequency_eV": 3.56, "resistivity_times_mean_free_path_along_best_axis_1e-16_ohm_m2": 27.7, "resistivity_times_mean_free_path_along_worst_axis_1e-16_ohm_m2": 30.7}, "ground_state": {"method": "r²SCAN", "program": "dft", "energy_above_hull_meV_per_atom": 0, "magnetic_order": "none"}, "notes_on_the_results": {"notes": ["The plasma frequency is 3.56 eV at 2° from the normal to the bc plane, 3.48 along b and 3.41 at 2° from c, with a root mean square of 3.48. On their own k-mesh, these sums have 0.17 states per eV and atom at the Fermi level.", "The resistivity times λ is 27.7 × 10⁻¹⁶ Ω m² normal to the bc plane, 29.9 along b and 30.7 along c, with a harmonic mean of 29.4."]}, "run_times": {"this_property": ["r²SCAN single point with band energies, 3 runs (12 atoms, 6×6×6 k-mesh): from 12 s (bands at 94 k-points) to 17 s (bands at 320 k-points) on 16 vCPUs (AMD EPYC), summing to 44 s.", "BoltzTraP2, band interpolation and Boltzmann transport, 2 runs (12 atoms, 6 bands): 4 s (94 irreducible k-points) and 5 s (256 irreducible k-points) on 4 vCPUs (AMD EPYC).", "Together these used 12 vCPU-minutes."]}}